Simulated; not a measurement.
{"formula": "NaAcMo2O8", "space_group": "I-4", "property": "refractive index and optical absorption", "method": {"name": "r²SCAN by independent particles, moved to HSE06's gap, without excitons, local fields, phonons or spin–orbit coupling", "program": "dft", "known_error": "In our tests on 54 crystals with direct gaps over 1.2 eV, it missed the refractive index measured below the gap by 3% on average, while Abbe numbers were about a quarter too high, and absorption near the edge was often only half the measured."}, "notes": ["The onsets share the error of HSE06's gap. In our tests on 35 oxides of early transition metals to which it gave over 4 eV, HSE06's gap was always wider than the measured one, mostly an edge of absorption, by 1.0 eV on average.", "The remaining notes are on the crystal's structure and ground state.", "In a wide-gap oxide of Ti, V, Nb, Ta, Mo or W, the gap in r²SCAN is typically 0 to 15% below the measured edge of absorption, by our tests."], "structure": {"cell": {"a": 5.433, "c": 11.851}, "sites": [["Na", "2a", 0, 0, 0], ["Ac", "2c", 0, 0.5, 0.25], ["Mo", "2b", 0, 0, 0.5], ["Mo", "2d", 0, 0.5, 0.75], ["O", "8g", 0.1398, 0.2308, 0.416], ["O", "8g", 0.1369, 0.738, 0.8312]], "relaxed_in": "r²SCAN", "starting_structure": "a calculated one from the Alexandria database"}, "values": {"refractive_index_at_long_wavelengths": 2.01, "electronic_permittivity": 4.02, "refractive_index_at_589_nm": 2.05, "refractive_index_at_589_nm_by_polarisation": {"across c": 2.07, "along c": 2.02}, "birefringence_at_long_wavelengths": 0.045, "birefringence_at_589_nm": 0.049, "abbe_number": 30, "onset_of_direct_absorption_at_1_per_μm_eV": 5.26, "onset_above_band_gap_eV": 0.09, "onset_of_direct_absorption_at_10_per_μm_eV": 5.52, "direct_absorption_at_589_nm_per_μm": 0, "efficiency_of_an_ideal_solar_cell_0.5_μm_thick_by_direct_absorption_percent": 0.0}, "ground_state": {"method": "r²SCAN", "program": "dft", "energy_above_hull_meV_per_atom": 0, "magnetic_order": "none"}, "notes_on_the_results": {"notes": ["Every transition is moved up by 1.06 eV, which makes the least direct gap 5.17 eV, as in HSE06. That is also its band gap.", "The transition across r²SCAN's least direct gap, at Γ, is weak: its Kane energy 2|p|²/m is 0.03 eV, as a mean over polarisations (0.04 across c and 0.00 along c). That is summed over the 2 transitions within about 0.03 eV of the lowest. The first transition at that point whose mean Kane energy is 1 eV or more lies 0.62 eV higher.", "Some polarisation reaches 1 per μm at 5.23 eV, and at 5.35 eV all of them do, a spread of 0.12 eV. By axis, it is first reached at 5.23 eV across c and 5.35 eV along c.", "Up to 12 eV, the mean ε₂, smoothed by 0.1 eV, has peaks of 7.4 at 6.0 eV, 7.0 at 9.2 eV and 3.9 at 11.2 eV."]}, "run_times": {"this_property": ["HSE06 single point with band energies (12 atoms, 32 k-points, bands at 3 k-points): 17 s on 16 vCPUs (AMD EPYC).", "r²SCAN single point with independent-particle optics, 2 runs (12 atoms, 5×5×5 k-mesh): 50 s (1 k-point for the optics, 44 empty bands) and 5.0 min (60 empty bands, k·p interpolation between the k-points) on 4 vCPUs (Intel Xeon).", "Together these used 28 vCPU-minutes."]}}